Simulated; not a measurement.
{"material": "amorphous Al₄₇Si₃₅Ti₁₁Ba₇ oxide", "nominal_atomic_percent": {"Al": 17.44, "Ba": 2.6, "O": 62.89, "Si": 12.99, "Ti": 4.08}, "how_its_cells_were_made": "The learned potential PET-MAD-S 1.6 cooled 6 melts of about 100 atoms (starting temperature 4000 to 4200 K) at 88 to 92 K/ps, with its pressure corrected to DFT's, to 45% of their starting temperature, and then to 300 K in a few ps. VASP, in r²SCAN+rVV10 without spin, then relaxed each glass's atoms and volume at 0 K. Springs kept the hot anions from pairing. So fast a quench leaves more disorder than a real glass has, and the composition may really crystallise or unmix.", "cell": "Number 5 of 6. One cell's values scatter about the glass's.", "atoms_in_the_cell": {"Al": 18, "Ba": 3, "O": 64, "Si": 13, "Ti": 4}, "structure": {"method": "A learned potential's quench, last relaxed in r²SCAN+rVV10 by our DFT code.", "cubic_cell_side_angstrom": 11.204, "positions_angstrom": {"Al": [[6.95, 2.12, 10.88], [1.13, 9.31, 3.41], [1.11, 9.13, 6.66], [6.82, 2.09, 4.96], [10.69, 2.67, 7.52], [5.93, 8.59, 6.46], [3.11, 7.27, 2.11], [9.72, 9.41, 5.23], [6.7, 10.32, 9.33], [8.3, 0.93, 7.1], [6.08, 8.09, 0.88], [2.04, 5.38, 4.15], [8.23, 11.2, 3.18], [2.79, 4.34, 1.15], [5.26, 5.56, 0.85], [10.67, 11.0, 8.75], [0.08, 4.98, 10.78], [10.37, 8.9, 0.8]], "Ba": [[4.79, 10.45, 3.22], [3.28, 4.01, 8.88], [9.02, 4.8, 5.44]], "O": [[0.25, 8.83, 10.68], [3.14, 6.44, 4.94], [0.26, 9.36, 5.06], [9.46, 10.35, 0.7], [4.8, 9.23, 0.69], [6.69, 6.48, 0.15], [9.82, 1.19, 7.96], [0.68, 2.29, 3.53], [5.34, 1.8, 5.94], [3.48, 2.79, 1.58], [7.48, 2.43, 1.32], [5.23, 2.4, 10.62], [1.06, 10.94, 2.87], [2.59, 5.52, 2.46], [6.87, 8.32, 2.42], [1.13, 2.24, 8.07], [9.61, 3.99, 7.94], [7.79, 3.17, 9.77], [4.78, 7.0, 1.7], [10.53, 3.32, 10.23], [5.17, 10.16, 6.16], [4.26, 0.41, 0.74], [8.34, 4.87, 1.89], [2.59, 10.01, 10.73], [2.49, 6.22, 7.43], [2.69, 8.61, 3.19], [0.76, 5.72, 9.33], [6.82, 0.4, 7.96], [8.83, 10.54, 6.37], [11.13, 8.41, 2.4], [0.89, 10.75, 7.55], [9.42, 9.77, 8.76], [7.08, 8.99, 7.89], [5.79, 4.36, 1.91], [7.19, 10.88, 1.81], [4.86, 7.3, 6.84], [4.97, 10.47, 9.53], [2.15, 7.57, 0.71], [6.82, 8.12, 5.04], [2.7, 8.67, 6.3], [9.79, 0.71, 3.27], [7.47, 0.42, 10.49], [9.24, 5.41, 10.14], [1.73, 1.28, 5.72], [8.7, 9.51, 3.81], [2.65, 1.88, 10.47], [0.3, 5.92, 3.93], [7.17, 9.24, 10.83], [0.41, 7.87, 7.61], [2.12, 3.87, 5.0], [0.2, 0.56, 10.06], [10.96, 3.04, 5.85], [7.25, 3.4, 3.86], [1.4, 3.99, 0.15], [2.34, 7.87, 9.35], [3.36, 0.82, 7.74], [6.98, 0.55, 4.22], [0.14, 1.59, 1.23], [10.71, 5.72, 1.1], [8.89, 6.95, 3.71], [8.04, 2.33, 6.17], [9.26, 8.16, 6.42], [9.13, 7.64, 0.99], [3.91, 5.01, 11.14]], "Si": [[7.74, 8.13, 3.72], [8.66, 9.22, 7.47], [7.19, 3.7, 2.26], [9.17, 3.9, 9.49], [3.93, 1.94, 0.29], [1.1, 2.64, 5.02], [1.39, 6.91, 8.46], [7.89, 10.5, 0.43], [1.84, 8.57, 10.73], [1.83, 0.96, 7.31], [4.16, 10.32, 10.93], [0.08, 1.01, 2.73], [3.33, 7.18, 6.34]], "Ti": [[5.08, 0.48, 7.08], [10.48, 6.65, 2.65], [0.78, 2.02, 10.85], [8.49, 6.06, 0.51]]}}, "density": {"method": "The volume that VASP's r²SCAN+rVV10 gave after the learned potential's quench.", "known_error": "It was 4% from the measured density (root mean square) in 45 oxide glasses and dense films.", "g_per_cm3": 2.93}, "thermal_conductivity": {"method": "Calculated by the harmonic theory of Allen and Feldman, in r²SCAN+rVV10 without spin, by our plane-wave PAW DFT code. That relaxed the cell's atoms again at its volume, to 0.003 eV/Å, and found its force constants by perturbation theory, at 500 eV and Γ. They were interpolated to 4×4×4 wavevectors, with the long-ranged forces of the Born charges. A mode's diffusivity sums its couplings to the others by the heat flux, and we gave that sum's delta function a Gaussian's standard deviation of 1.4 meV, which is four spacings of the lower half of the modes. The modes have Bose–Einstein statistics, and the structure is frozen at every temperature. Anharmonicity, the long free paths of sound waves, any electrons' heat and a film's interfaces are left out.", "known_error": "It usually reads low, and it failed its check on films. For about 55 bulk oxide glasses at room temperature, it gave a median 0.8 of the measured value, and 0.65 to 1.1 for eight in ten. About a quarter of those were measured as diffusivities, which we multiplied by our own heat capacities. For 19 oxide and nitride films the median was 0.8 too, but that range was 0.5 to 1.6, and it predicted the changes between one laboratory's films no better than assuming none. In–Zn and In–Ga–Zn oxides read 0.45 to 0.75, and no oxide of Hf or Zr could be checked. Other temperatures are nearly unchecked, and the cold values can be much lower still, as Si₃N₄'s was at 100 K.", "at_300_k_w_per_m_k": 0.863, "along_x_y_and_z_at_300_k_w_per_m_k": [0.918, 0.833, 0.837], "by_temperature_w_per_m_k": {"100 K": 0.411, "150 K": 0.587, "200 K": 0.71, "250 K": 0.798, "300 K": 0.863, "400 K": 0.948, "500 K": 0.999, "600 K": 1.03}}, "dielectric_response": {"method": "Perturbation theory in r²SCAN+rVV10 by our DFT code, on a shifted 2×2×2 mesh, with the ions' part from the harmonic modes at Γ. One soft mode can dominate that part in a cell.", "known_error": "These weren't themselves checked against measurements. In 356 oxide cells both constants were a median 2% above those of a method in VASP, whose static constant erred by about 25% against measured oxides. That one was 1.6 to 1.8 times too high for five of nine films with much La or Zr, and only 0.4 to 0.6 of the four highest measured constants, those of Nb₂O₅, SrTa₂O₆, LaLuO₃ and a bismuth borate.", "electronic_dielectric_constant": 2.63, "static_dielectric_constant": 7.06, "mean_born_charges_e": {"Al": 2.73, "Ba": 2.65, "O": -1.76, "Si": 3.15, "Ti": 3.72}}, "run_times": ["r²SCAN+rVV10 relaxation, perturbation theory with a field and Allen–Feldman sums in our DFT code (102 atoms): 461 s on 16 vCPUs (AMD EPYC)."]}